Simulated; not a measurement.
{"formula": "La3CuSiS7", "space_group": "P6_3", "property": "surface energy and band edges", "of": {"face": "(1 1 -2 0)", "termination": "half a plane of Cu2Si2S2, with 2 S at 0.37 Å beneath it as cut"}, "method": {"name": "r²SCAN on a slab, with HSE06 for the band edges that are marked so", "program": "dft", "known_error": "In our tests on ten faces, ionisation energies were on average 0.4 eV off in HSE06 and 0.8 in r²SCAN, and up to 1.1 and 1.7 too low (MgO), and seven faces' affinities 0.3 and 0.4 eV off on average, and up to 0.9 and 1.2; the surface energy is untested."}, "notes": ["The band edges are the crystal's own, and leave out the face's states in the gap.", "The cut leaves half of one plane on each side, and a face that ends in a whole plane can have very different values.", "The La–Cu and Cu–Cu pairs were taken for bonds by their distances alone. Here those atoms are at most weakly bonded to each other, so those pairs are better read as contacts.", "The slab is bare and stoichiometric. A learned potential (PET-OMat) chose its cut and starting positions, from which r²SCAN relaxed it, with its middle held. A reconstruction may have been missed.", "The remaining notes are on the crystal's structure and ground state.", "r²SCAN puts Cu's and Ag's filled d levels too high, so such a compound's gap is typically 0.6 to 1.1 eV too narrow, and can close."], "values": {"surface_energy_J_per_m2": 0.9, "ionisation_energy_eV": 5.51, "electron_affinity_eV": 3.49, "ionisation_energy_hse06_eV": 5.96, "electron_affinity_hse06_eV": 3.29, "gap_at_face_eV": 1.86, "filled_surface_states_above_valence_top_eV": 0.16, "tensile_surface_stress_averaged_over_directions_N_per_m": 0.7, "outer_atoms_move_out_from_slab_middle_A": {"Cu": -0.33, "Si": -0.7, "S": -0.09}}, "structure": {"cell": {"a": 10.358, "c": 5.851}, "sites": [["La", "6c", 0.1233, 0.3568, 0], ["Cu", "2a", 0, 0, 0.0223], ["Si", "2b", "1/3", "2/3", 0.4138], ["S", "2b", "1/3", "2/3", 0.7732], ["S", "6c", 0.0843, 0.2466, 0.5135], ["S", "6c", 0.1161, 0.5899, 0.2752]], "relaxed_in": "r²SCAN", "starting_structure": "a calculated one from the Materials Project", "slab": {"atoms": 72, "thickness_A": 15.5, "surface_cell": {"a": 5.85, "b": 17.94, "gamma": 90.0}}}, "ground_state": {"method": "r²SCAN", "program": "dft", "energy_above_hull_meV_per_atom": 0, "magnetic_order": "none"}, "notes_on_the_results": {"notes": ["The cut breaks 11.4 La–S (2.88 to 3.13 Å), 3.8 La–Cu (3.25 Å), 1.9 Cu–Cu (2.93 Å), 1.9 Cu–S (2.25 Å) and 1.9 Si–S (2.14 Å) bonds per nm², for the two new faces together.", "Another cut of this face gives 0.9 J/m²."]}, "run_times": {"this_property": ["The learned potential PET-OMat, first guess at the structure, which DFT may not use (24 atoms): 8 s on 4 vCPUs (Intel Xeon).", "The learned potential PET-OMat, screening and relaxations of candidate slabs, 5 runs (at most 128 atoms): from 59 s (1 face) to 9.2 min (13 faces) on 16 vCPUs, summing to 14 min.", "r²SCAN relaxation in a fixed cell, 6 runs (cell with vacuum): from 34 s (48 atoms, 6 k-points, 5 steps) to 70 s (72 atoms, 3 k-points, 7 steps) on 16 vCPUs (AMD EPYC), summing to 5.4 min.", "r²SCAN single point, 21 runs: from 20 s (48 atoms, 6 k-points, cell with vacuum) to 14 min (120 atoms, 30 k-points, cell with vacuum) on 16 vCPUs (AMD EPYC), summing to 41 min.", "r²SCAN single point, 5 runs (24 atoms): from 15 s (20 k-points) to 67 s (40 k-points) on 4 vCPUs (AMD EPYC), summing to 3.2 min.", "r²SCAN single point (120 atoms, 25 k-points, cell with vacuum): 8.3 min on 32 vCPUs (AMD EPYC).", "r²SCAN single point with band energies, 3 runs (72 atoms, 8 k-points, bands at 18 k-points, cell with vacuum): 2.7 to 3.3 min each on 16 vCPUs (AMD EPYC), summing to 8.9 min.", "r²SCAN single point with band energies, 2 runs (24 atoms, bands at 1 k-point): 18 s (16 k-points) and 30 s (36 k-points) on 4 vCPUs (AMD EPYC).", "HSE06 single point with band energies (24 atoms, 36 k-points, bands at 2 k-points): 63 s on 32 vCPUs (Intel Xeon).", "HSE06 single point, 3 runs (48 atoms, cell with vacuum): from 16 min (3 k-points) to 38 min (6 k-points) on 16 vCPUs (AMD EPYC), summing to 73 min.", "Together these used 43 vCPU-hours.", "These runs were for 9 cuts of its faces together."]}}